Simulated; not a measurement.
{"formula": "Ti2Pd3", "space_group": "C2/m", "property": "Bader charges", "method": {"name": "r²SCAN, with Bader's analysis of the density", "program": "our DFT code", "known_error": "In our tests on over 100 crystals, our DFT code's and VASP's mean charges of an element differed by 0.01 e in the median, and by about 0.3 e at most, in perchlorates, where our DFT code's match a calculation with all the electrons."}, "notes": ["Sites are numbered by element in the order of the structure's list, and are given only where an element's atoms differ by 0.05 e or more.", "A Bader charge is not an oxidation state: in a salt it's usually smaller, and in an alloy it also counts how the atoms share the space.", "Our own script averages the atoms' charges, and gives any maximum of the density on a bond between two like atoms of a non-metal or metalloid to those atoms.", "Electrons between the atoms, as in an electride, count as an atom's unless the density has a maximum there."], "caution": "The crystal's structure or ground state is in some doubt; see the notes after the results.", "values": {"mean_charges_e": {"Ti": 1.4, "Pd": -0.94}, "charges_of_unlike_sites_e": {"Pd1": -0.86, "Pd2": -0.97}, "mean_basin_volumes_Å3": {"Ti": 10.3, "Pd": 18.6}}, "structure": {"cell": {"a": 8.787, "b": 3.88, "c": 6.121, "beta": 132.84}, "sites": [["Ti", "4i", 0.4263, 0, 0.2124], ["Pd", "2a", 0, 0, 0], ["Pd", "4i", 0.1988, 0, 0.6125]], "relaxed_in": "r²SCAN", "starting_structure": "a calculated one from the Alexandria database"}, "ground_state": {"method": "r²SCAN", "program": "our DFT code", "energy_above_hull_meV_per_atom": 34, "magnetic_order": "ferromagnetic", "kind_of_order_is_decided_in_this_method": false}, "notes_on_the_results": {"notes": ["The remaining notes are on the crystal's structure and ground state.", "The crystal lies 34 meV per atom above another structure of this formula, a measured one (COD 1522188) in space group Cmcm.", "The magnetic order is undecided, since the lowest states are too close to rank with confidence. DFT often gives a metal weak moments that the real one lacks, so this one's may not be real."]}, "run_times": {"this_property": ["Our DFT code, r²SCAN single point with Bader charges (5 atoms, 1,296 k-points, spin-polarised): 26 s on 16 vCPUs (AMD EPYC)."]}}